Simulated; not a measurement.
{"subject": "A step of wet etching: the Si–H bond of SiH(SiH₃)F–H, attacked in water by H₂O₂, as an oxidant, with 3 further water molecules", "context": "The cluster is a free molecule that stands for one site of silicon, with no lattice to hold it. The etchant is met in peroxide baths. Clusters and etchants are crossed systematically, so this needn't be a workable etch, and one step's rate isn't a film's etch rate.", "cluster_smiles": "F[SiH:1]([SiH3])[H:2]", "etchant_smiles": "[OH:3][OH:4]", "numbered_atoms": "1 is the centre, 2 leaves it, and 3 or an atom like it attacks, and parts from 4. Protons on N, O, S and halogens are free to move, so the names are of the starting forms.", "total_charge": 0, "method": {"search": "A learned potential (OrbMol-v2), with a correction for the solvent that we fitted to DFT, searched at random for the complexes, intermediates and saddles, with protons passing directly or by way of the other molecules. It kept only paths on which the named etchant breaks the named bond, though a water may bind the centre too, and which leave the cluster's other bonds whole. So an attack by another of the molecules, on another bond or on a capping group may be faster. Most of that search ran on a quicker network that we taught to copy the potential, which then refined the lowest. All structures are closed shells, so no path by way of radicals, or of the solid's own electrons and holes, was searched.", "structures_and_vibrations": "B3LYP-D4 in PySCF, in a C-PCM continuum of water with SMD's radii (but at least 2 Å for metals), then converged the lowest candidates, followed each saddle downhill to both its ends by relaxations in short steps, and gave the vibrations, by differences of its forces. Its basis is def2-SVP on H to F, and def2-TZVP on heavier atoms without the main groups' f functions, with diffuse functions on N, chalcogens and halogens. Every structure, vibration and energy here is from DFT or beyond. ", "energies": "Final energies are single points by PySCF, in the def2-TZVPD basis with density fitting, in SMD's continuum of water at 25 °C, with SMD18's radii for Br and I and at least 2 Å for each metal. Elements past Kr have def2's scalar-relativistic core potentials, and there is no other relativity, no spin–orbit coupling and no counterpoise correction. The second continuum is C-PCM, with 1.2 times the van der Waals radii (1.32 Å for H, and at least 2.4 Å for metals) and no surface tensions. The values in a vacuum are on the same structures. There most ions with two or more negative charges don't bind their last electrons, which only the basis holds in. CCSD(T) is a composite estimate of its basis limit in a vacuum, with ωB97M-V's solvation energy added: Hartree–Fock in quadruple zeta, MP2's correlation extrapolated from triple and quadruple zeta (both by PySCF), and Psi4's DLPNO-CCSD(T) less its local MP2 in triple zeta, with its normal cut-offs, but for a tight one on pairs and looser ones on triples. The bases are jun-cc-pV(n+d)Z for H, B to F and Al to Cl, cc-pwCVnZ for the d block, and aug-cc-pwCVnZ less its highest diffuse shell for the heavier p block, with core potentials from Cu on. The d block's outer cores and the heavier p block's d shells are correlated, and other cores are frozen. On 14 small reactions of ours, the local approximation was 0.014 eV (0.6% of their mean size) from canonical CCSD(T) on average, and at most 0.04 eV (3%), and bound every complex a little too weakly.", "charges_and_bond_orders": "Charges, Wiberg's bond orders (both in intrinsic atomic orbitals) and frontier levels are ωB97M-V's in SMD. Atoms are numbered by their lines in that point's own structure, and angles are in degrees.", "free_energies": "A free energy adds to each method's energy the zero-point and thermal terms of a rigid rotor and harmonic oscillator, with Grimme's free-rotor entropy for soft modes, at 1 mol/L. Each state is the lowest arrangement that was found for it, with no symmetry number or entropy of conformers, so values are for one bond. Changes of conformer and of hydrogen bonds, the moves of protons away from an intermediate's centre or within the reactants' and products' complexes, and a metal's uptake of water are all taken to be fast.", "barriers_and_rates": "The barrier is the largest rise in free energy along the path, from the separate reactants, their complex, or any intermediate that is reached before that rise's top. B3LYP-D4, with estimated thermal terms, judges which minima off the path are so reached. But where such a minimum seemed deep enough to raise the barrier, and its way in lay within about 30 kJ/mol of that top, ωB97M-V at 25 °C settles it for all methods. Every method's barrier is along the path that is lowest by ωB97M-V, which needn't be its own lowest. Rates are Eyring's, with no tunnelling or recrossing. The continuum is that of pure water at 25 °C at every temperature, which is a rough stand-in for a hot or concentrated bath, and its own entropy is counted in the energy. Bringing molecules together costs a gas's entropy here, so a barrier from the separate reactants probably grows too fast with temperature, by roughly 15 kJ/mol in 100 K, and these rates give no reliable activation energy."}, "known_errors": "These calculations missed their check against measurements, in every method. On 31 measured rates of molecules in water, ωB97M-V's barriers are 13 kJ/mol (17%) off on average, which is over a hundredfold in rate. It orders 49 of 53 clearly different pairs of molecules' rates rightly, but its differences are about as far off as the measured ones are large. Against 19 etch rates of Si, Ge and their compounds, each taken as one site's barrier, it's 27 kJ/mol (30%) off, and orders only 16 of 21 clear pairs rightly, so it doesn't predict selectivities. Its 22 activation energies are 30 kJ/mol (51%) too low on average. No molecule tested an oxidation, fluoride's attack on Si, or any bond of Si or Ge but Si–O, and nothing tested HfO₂, ZrO₂, a low-k film or any III–V compound but AlN. For Si–Si and Si–H bonds, ωB97M-V's barriers are 4 kJ/mol (5%) off on average against five etch rates of silicon, in baths with no oxidant. In our oxidations by peroxides, ωB97M-V is on average 14 kJ/mol (about 12% of the barrier) above CCSD(T) at 100 highest saddles whose O–O is over 1.7 Å, by up to 49, but on average level with it at 292 shorter ones. So a barrier with a long O–O is probably too high, and its choice between two mechanisms with unlike O–O lengths is unreliable. The products' complex is the lowest oxidised form that was found, which may lie further steps beyond the last saddle. In our own tests, three new searches in place of the one, with an earlier and less thorough way of following them up, moved 102 barriers by 4 kJ/mol (6%) on average, 13 of them by over 10, and by at most 26. Converging and vibrating the structures again in a triple-zeta basis on every atom moved 21 smaller cases' barriers by 1.2 kJ/mol (1.4%) on average, and by at most 4. The forces leave out the grid's response. Adding it, on a finer grid, moved 34 structures' free energies by 0.3 kJ/mol on average (0.4% of a typical barrier), and by at most 3.", "separate_reactants": {"about": "The zero of every level is the cluster alone at 1 mol/L, and the etchant together with its waters at 1 mol/L, each in the continuum.", "cluster": {"centre": "Si2", "centre's_charge": 0.93, "centre's_neighbours": [{"atoms": "Si2–H4", "group": "H, which leaves", "length_ang": 1.483, "bond_order": 0.92, "charge": -0.16}, {"atoms": "Si2–F1", "group": "F", "length_ang": 1.64, "bond_order": 0.6, "charge": -0.6, "hydrogen_bonds_accepted": 0, "angle_from_the_leaving_atom": 106}, {"atoms": "Si2–Si3", "group": "SiH₃", "length_ang": 2.348, "bond_order": 0.98, "charge": 0.37, "angle_from_the_leaving_atom": 113}, {"atoms": "Si2–H5", "group": "H", "length_ang": 1.483, "bond_order": 0.92, "charge": -0.16, "angle_from_the_leaving_atom": 110}], "highest_filled_eV": -10.294, "lowest_empty_eV": 0.876}, "etchant_with_its_waters": {"molecules": "H₂O₂ + 3 H₂O", "highest_filled_eV": -10.452}}, "mechanism": "oxidation in several steps", "lowest_path_found": [{"point": "the reactants' complex", "molecules": "Si₂H₅F + H₂O₂ + 3 H₂O", "free_energy_at_25_C_kJ_per_mol": {"ωB97M-V": 23.2, "PBE0-D3(BJ)": 25.3, "r²SCAN-D4": 22.7, "LC-ωPBE-D3(BJ)": 25.6, "CCSD(T)": 29.9, "ωB97M-V in C-PCM": 23.0}, "energy_without_thermal_terms_by_ωB97M-V_kJ_per_mol": -28.2, "centre": "Si2", "centre's_charge": 0.9, "centre's_neighbours": [{"atoms": "Si2–H4", "group": "H, which leaves", "length_ang": 1.477, "bond_order": 0.92, "charge": -0.16}, {"atoms": "Si2–F1", "group": "F", "length_ang": 1.666, "bond_order": 0.55, "charge": -0.62, "hydrogen_bonds_accepted": 0, "angle_from_the_leaving_atom": 102}, {"atoms": "Si2–Si3", "group": "SiH₃", "length_ang": 2.348, "bond_order": 0.97, "charge": 0.36, "angle_from_the_leaving_atom": 116}, {"atoms": "Si2–H10", "group": "H", "length_ang": 1.478, "bond_order": 0.92, "charge": -0.17, "angle_from_the_leaving_atom": 114}]}, {"point": "saddle 1", "what": "Between the two ends of its descents, Si2–O5 forms and H14 moves from O5 to O9.", "unstable_mode_per_cm": "363i", "that_mode_mostly_changes": ["O5–H14", "O9–H14"], "free_energy_at_25_C_kJ_per_mol": {"ωB97M-V": 36.9, "PBE0-D3(BJ)": 31.4, "r²SCAN-D4": 26.8, "LC-ωPBE-D3(BJ)": 32.8, "CCSD(T)": 51.0, "ωB97M-V in C-PCM": 46.5}, "energy_without_thermal_terms_by_ωB97M-V_kJ_per_mol": -6.3, "note": "By ωB97M-V, with the thermal terms, it lies under a neighbouring minimum, and so is no barrier from that side.", "centre": "Si2", "centre's_charge": 0.92, "centre's_neighbours": [{"atoms": "Si2–H4", "group": "H, which leaves", "length_ang": 1.487, "bond_order": 0.89, "charge": -0.19}, {"atoms": "Si2–F1", "group": "F", "length_ang": 1.727, "bond_order": 0.46, "charge": -0.67, "hydrogen_bonds_accepted": 0, "angle_from_the_leaving_atom": 94}, {"atoms": "Si2–Si3", "group": "SiH₃", "length_ang": 2.357, "bond_order": 0.95, "charge": 0.31, "angle_from_the_leaving_atom": 119}, {"atoms": "Si2–O5", "group": "O(O)", "length_ang": 1.996, "bond_order": 0.36, "charge": -0.46, "hydrogen_bonds_accepted": 1, "angle_from_the_leaving_atom": 80}, {"atoms": "Si2–H10", "group": "H", "length_ang": 1.482, "bond_order": 0.91, "charge": -0.18, "angle_from_the_leaving_atom": 120}], "other_changing_bonds": [{"atoms": "O5–H14", "length_ang": 1.263, "bond_order": 0.37}, {"atoms": "O9–H14", "length_ang": 1.159, "bond_order": 0.47}]}, {"point": "intermediate 1", "what": "an adduct", "molecules": "Si₂H₆O₂F⁻ + H₃O⁺ + 2 H₂O", "free_energy_at_25_C_kJ_per_mol": {"ωB97M-V": 46.3, "PBE0-D3(BJ)": 43.4, "r²SCAN-D4": 35.6, "LC-ωPBE-D3(BJ)": 45.1, "CCSD(T)": 59.8, "ωB97M-V in C-PCM": 52.8}, "energy_without_thermal_terms_by_ωB97M-V_kJ_per_mol": -6.7, "centre": "Si2", "centre's_charge": 0.92, "centre's_neighbours": [{"atoms": "Si2–H4", "group": "H, which leaves", "length_ang": 1.491, "bond_order": 0.88, "charge": -0.2}, {"atoms": "Si2–F1", "group": "F", "length_ang": 1.743, "bond_order": 0.44, "charge": -0.68, "hydrogen_bonds_accepted": 0, "angle_from_the_leaving_atom": 93}, {"atoms": "Si2–Si3", "group": "SiH₃", "length_ang": 2.358, "bond_order": 0.95, "charge": 0.3, "angle_from_the_leaving_atom": 120}, {"atoms": "Si2–O6", "group": "O(O)", "length_ang": 1.938, "bond_order": 0.39, "charge": -0.49, "hydrogen_bonds_accepted": 1, "angle_from_the_leaving_atom": 81}, {"atoms": "Si2–H10", "group": "H", "length_ang": 1.486, "bond_order": 0.9, "charge": -0.19, "angle_from_the_leaving_atom": 121}]}, {"point": "saddle 2", "what": "Between the two ends of its descents, H4–O6 forms, Si2–H4 breaks, O5–O6 breaks and H19 moves from O8 to O5.", "unstable_mode_per_cm": "650i", "that_mode_mostly_changes": ["H4–O6", "O5–O6"], "free_energy_at_25_C_kJ_per_mol": {"ωB97M-V": 112.2, "PBE0-D3(BJ)": 90.4, "r²SCAN-D4": 51.3, "LC-ωPBE-D3(BJ)": 130.6, "CCSD(T)": 110.6, "ωB97M-V in C-PCM": 120.8}, "energy_without_thermal_terms_by_ωB97M-V_kJ_per_mol": 57.8, "centre": "Si2", "centre's_charge": 1.04, "centre's_neighbours": [{"atoms": "Si2–H4", "group": "H, which leaves", "length_ang": 1.603, "bond_order": 0.56, "charge": -0.17}, {"atoms": "Si2–F1", "group": "F", "length_ang": 1.708, "bond_order": 0.46, "charge": -0.62, "hydrogen_bonds_accepted": 1, "angle_from_the_leaving_atom": 160}, {"atoms": "Si2–Si3", "group": "SiH₃", "length_ang": 2.359, "bond_order": 0.92, "charge": 0.29, "angle_from_the_leaving_atom": 90}, {"atoms": "Si2–O6", "group": "O(O)", "length_ang": 1.715, "bond_order": 0.64, "charge": -0.55, "hydrogen_bonds_accepted": 1, "angle_from_the_leaving_atom": 64}, {"atoms": "Si2–H10", "group": "H", "length_ang": 1.487, "bond_order": 0.88, "charge": -0.2, "angle_from_the_leaving_atom": 97}], "other_changing_bonds": [{"atoms": "H4–O6", "length_ang": 1.758, "bond_order": 0.2}, {"atoms": "O5–O6", "length_ang": 1.687, "bond_order": 0.72}, {"atoms": "O5–H19", "length_ang": 1.428, "bond_order": 0.25}, {"atoms": "O8–H19", "length_ang": 1.067, "bond_order": 0.59}]}, {"point": "the products' complex", "molecules": "Si₂H₅OF + 4 H₂O", "free_energy_at_25_C_kJ_per_mol": {"ωB97M-V": -421.8, "PBE0-D3(BJ)": -421.8, "r²SCAN-D4": -424.2, "LC-ωPBE-D3(BJ)": -423.9, "CCSD(T)": -428.6, "ωB97M-V in C-PCM": -421.5}, "energy_without_thermal_terms_by_ωB97M-V_kJ_per_mol": -479.2, "centre": "Si2", "centre's_charge": 1.29, "centre's_neighbours": [{"atoms": "Si2–H4", "group": "H(O), which leaves", "length_ang": 2.302, "bond_order": 0, "charge": 0.39}, {"atoms": "Si2–F1", "group": "F", "length_ang": 1.636, "bond_order": 0.6, "charge": -0.6, "hydrogen_bonds_accepted": 0}, {"atoms": "Si2–Si3", "group": "SiH₃", "length_ang": 2.351, "bond_order": 0.94, "charge": 0.32}, {"atoms": "Si2–O5", "group": "OH", "length_ang": 1.636, "bond_order": 0.8, "charge": -0.91, "hydrogen_bonds_accepted": 1}, {"atoms": "Si2–H10", "group": "H", "length_ang": 1.479, "bond_order": 0.89, "charge": -0.18}]}], "barrier": {"at_25_C_kJ_per_mol": {"ωB97M-V": 112.2, "PBE0-D3(BJ)": 90.4, "r²SCAN-D4": 51.3, "LC-ωPBE-D3(BJ)": 130.6, "CCSD(T)": 110.6, "ωB97M-V in C-PCM": 120.8}, "range_over_the_methods_kJ_per_mol": 79.3, "that_range_as_percent_of_ωB97M-V's_barrier": 71, "by_ωB97M-V_it_runs": "from the separate reactants to saddle 2", "its_parts_by_ωB97M-V_kJ_per_mol": {"energy_in_a_vacuum": 20.2, "the_continuum": 37.5, "zero_point_energy": 0.2, "thermal_enthalpy": -3.7, "minus_T_times_entropy": 57.9}, "the_same_rise_by_the_structures'_B3LYP-D4_kJ_per_mol": 96.6}, "rates": [{"celsius": 25, "barrier_by_ωB97M-V_kJ_per_mol": 112.2, "log10_of_the_rate_per_second_with_1_mol_per_L_of_etchant": {"ωB97M-V": -6.9, "PBE0-D3(BJ)": -3.0, "r²SCAN-D4": 3.8, "LC-ωPBE-D3(BJ)": -10.1, "CCSD(T)": -6.6, "ωB97M-V in C-PCM": -8.4}, "log10_of_the_dilute_rate_constant_from_the_separate_reactants_by_ωB97M-V_L_per_mol_s": -6.9}, {"celsius": 80, "barrier_by_ωB97M-V_kJ_per_mol": 123.1, "log10_of_the_rate_per_second_with_1_mol_per_L_of_etchant": {"ωB97M-V": -5.3, "PBE0-D3(BJ)": -2.1, "r²SCAN-D4": 3.7, "LC-ωPBE-D3(BJ)": -8.1, "CCSD(T)": -5.1, "ωB97M-V in C-PCM": -6.6}}], "other_minima": [{"point": "intermediate 2", "what": "an adduct", "molecules": "Si₂H₇O₂F + 3 H₂O", "free_energy_at_25_C_kJ_per_mol": {"ωB97M-V": 22.4, "PBE0-D3(BJ)": 25.2, "r²SCAN-D4": 22.5, "LC-ωPBE-D3(BJ)": 25.3, "CCSD(T)": 28.1, "ωB97M-V in C-PCM": 20.3}, "energy_without_thermal_terms_by_ωB97M-V_kJ_per_mol": -26.2, "centre": "Si2", "centre's_charge": 0.9, "centre's_neighbours": [{"atoms": "Si2–H4", "group": "H, which leaves", "length_ang": 1.48, "bond_order": 0.92, "charge": -0.17}, {"atoms": "Si2–F1", "group": "F", "length_ang": 1.67, "bond_order": 0.54, "charge": -0.63, "hydrogen_bonds_accepted": 0, "angle_from_the_leaving_atom": 101}, {"atoms": "Si2–Si3", "group": "SiH₃", "length_ang": 2.347, "bond_order": 0.97, "charge": 0.36, "angle_from_the_leaving_atom": 116}, {"atoms": "Si2–O6", "group": "OH(O)", "length_ang": 2.437, "bond_order": 0.15, "charge": -0.41, "hydrogen_bonds_accepted": 0, "angle_from_the_leaving_atom": 76}, {"atoms": "Si2–H10", "group": "H", "length_ang": 1.478, "bond_order": 0.92, "charge": -0.17, "angle_from_the_leaving_atom": 114}], "imaginary_modes_counted_as_real_per_cm": ["15i"]}], "net_reaction": {"about": "That bond's reaction with the neutral reagent, between separate molecules in the continuum with no explicit water, each at 1 mol/L but for water, which is pure. The path's own products may differ from these, as by taking up water. Against eight measured equilibria, ωB97M-V's net reactions are 28 kJ/mol (109%) too favourable for the four in which HF replaces a borate's OH, and 6 (47%) off on average for the rest.", "smiles": "F[SiH2][SiH3] + OO >> O + O[SiH](F)[SiH3]", "free_energy_at_25_C_kJ_per_mol": {"ωB97M-V": -438.5, "PBE0-D3(BJ)": -432.0, "r²SCAN-D4": -435.6, "LC-ωPBE-D3(BJ)": -438.8, "CCSD(T)": -449.8, "ωB97M-V in C-PCM": -436.0}, "energy_without_thermal_terms_by_ωB97M-V_kJ_per_mol": -456.8}, "other_saddles_or_held_points": {"about": "These are the structures' own B3LYP-D4 energies, with no thermal terms, above the reactants' complex. None is on the paths above.", "list": [{"between": ["the reactants' complex", "intermediate 2"], "is_a_saddle": false, "energy_kJ_per_mol": 5.9, "changing_bonds_ang": ["Si–O 3.37"]}, {"between": ["the reactants' complex", "the products' complex"], "is_a_saddle": true, "energy_kJ_per_mol": 88.6, "changing_bonds_ang": ["Si–H 1.55", "H–O 1.76", "O–O 1.66", "O–H 1.08", "O–H 1.40"]}]}, "starts_in_the_search": 8817, "series": ["Si(SiH₃)–H, with H or F on the centre, in which what changes is the number of F groups on the centre", "SiH(SiH₃)F–H with each etchant"], "structures_ang": {"the separate cluster": ["F 0.768 0.328 -2.106", "Si 0.997 -0.154 -0.556", "Si -1.007 0.138 0.632", "H 2.106 0.674 -0.023", "H 1.417 -1.574 -0.622", "H -2.090 -0.667 0.011", "H -0.794 -0.316 2.031", "H -1.397 1.571 0.634"], "the reactants' complex": ["F 1.189 -1.261 -3.028", "Si 0.508 -1.177 -1.510", "Si -1.636 -2.099 -1.769", "H 1.461 -1.965 -0.701", "O 0.411 -1.273 1.914", "O -0.494 -1.119 0.805", "O 0.649 2.673 0.445", "O -1.552 1.247 1.311", "O 2.260 0.589 1.344", "H 0.553 0.273 -1.231", "H -1.712 -3.430 -1.113", "H -2.666 -1.213 -1.167", "H -1.961 -2.273 -3.211", "H 1.130 -0.604 1.718", "H -0.956 -0.246 0.997", "H 0.701 2.760 -0.521", "H 0.801 3.567 0.789", "H -2.328 1.448 0.767", "H -0.839 1.843 0.981", "H 1.747 1.375 1.044", "H 2.736 0.884 2.135"], "saddle 1": ["F 3.241 0.443 1.715", "Si 2.054 0.822 0.520", "Si 1.381 -1.422 0.265", "H 1.273 1.706 1.425", "O 0.640 1.449 -0.742", "O 0.810 1.054 -2.117", "O -1.713 0.194 2.314", "O -2.367 -1.038 -1.708", "O -1.685 1.032 -0.203", "H 3.025 1.399 -0.441", "H 0.550 -1.838 1.432", "H 2.540 -2.354 0.195", "H 0.550 -1.654 -0.954", "H -0.575 1.247 -0.459", "H 0.555 0.111 -2.124", "H -1.309 0.855 2.901", "H -1.142 -0.587 2.398", "H -2.554 -0.776 -2.624", "H -1.589 -1.616 -1.771", "H -1.971 0.254 -0.772", "H -1.711 0.718 0.751"], "intermediate 1": ["F -0.642 1.935 3.107", "Si 0.124 0.758 2.075", "Si -1.866 0.401 0.860", "H 1.140 1.732 1.584", "O 0.607 -1.771 0.940", "O 1.159 -0.431 0.948", "O 0.311 -2.321 -1.820", "O 1.401 0.030 -1.460", "O -0.089 2.077 -2.102", "H 0.433 -0.151 3.210", "H -2.881 -0.300 1.701", "H -1.711 -0.389 -0.390", "H -2.478 1.707 0.479", "H 1.269 -2.272 1.450", "H -1.008 1.832 -2.297", "H 0.890 -3.022 -2.158", "H 0.376 -2.377 -0.841", "H 1.316 -0.117 -0.385", "H 0.801 0.804 -1.719", "H -0.152 2.694 -1.354", "H 0.999 -0.819 -1.827"], "saddle 2": ["F 0.224 1.633 1.115", "Si -0.113 0.107 1.804", "Si 1.952 -0.916 1.303", "H -0.783 -1.334 2.020", "O -2.156 1.049 -0.042", "O -1.560 -0.193 0.933", "O -0.986 -1.942 -1.283", "O -0.863 0.523 -2.102", "O 1.350 1.669 -1.404", "H -0.261 0.581 3.206", "H 3.111 0.008 1.143", "H 1.839 -1.707 0.043", "H 2.292 -1.880 2.389", "H -3.063 0.707 -0.130", "H 1.513 2.531 -1.817", "H -0.149 -2.408 -1.129", "H -1.236 -1.574 -0.409", "H 0.045 0.952 -1.929", "H -1.462 0.805 -1.266", "H 1.075 1.864 -0.484", "H -0.770 -0.475 -1.959"], "the products' complex": ["F 1.041 3.236 -1.283", "Si 1.201 1.638 -0.972", "Si -0.394 0.517 -2.285", "H 0.054 1.336 1.001", "O 0.996 1.395 0.633", "O -2.095 -1.346 0.789", "O 2.113 -0.923 1.709", "O -1.427 1.156 1.563", "O 0.323 -2.562 0.414", "H 2.613 1.322 -1.278", "H -1.764 0.858 -1.827", "H -0.242 0.913 -3.710", "H -0.186 -0.949 -2.166", "H 1.775 -0.047 1.417", "H -2.562 -1.357 -0.060", "H 0.988 -2.000 0.884", "H 1.998 -0.931 2.671", "H -2.035 1.786 1.147", "H -1.729 0.258 1.260", "H -1.231 -1.803 0.616", "H 0.562 -2.497 -0.524"], "intermediate 2": ["F -3.446 2.866 0.651", "Si -2.142 1.847 0.424", "Si -1.783 0.895 2.538", "H -2.670 0.933 -0.613", "O 0.995 0.918 0.169", "O -0.298 0.319 -0.028", "O -0.100 -0.348 -2.558", "O 2.442 -1.366 0.517", "O 1.907 -2.132 -2.125", "H -1.117 2.791 -0.068", "H -2.092 -0.559 2.503", "H -2.660 1.525 3.563", "H -0.372 1.066 2.970", "H 1.558 0.125 0.369", "H -0.289 0.080 -1.010", "H -0.877 -0.823 -2.890", "H 0.619 -1.029 -2.491", "H 3.375 -1.253 0.762", "H 2.080 -1.974 1.182", "H 2.171 -1.903 -1.205", "H 2.701 -1.979 -2.660"]}, "run_times": ["search by a learned potential (OrbMol-v2) plus a model of solvation, 2 runs (13 to 21 atoms): 121 to 1,200 s each on 16 vCPUs (AMD EPYC).", "convergence of saddles, with the descents to their ends, by B3LYP-D4 in C-PCM water, in PySCF, 5 runs (21 atoms): 325 to 445 s each on 8 vCPUs (AMD EPYC, Intel Xeon).", "relaxation of the lowest candidates by B3LYP-D4 in C-PCM water, in PySCF, 4 runs (21 atoms): 239 to 277 s each on 8 vCPUs (AMD EPYC, Intel Xeon).", "vibrations by B3LYP-D4 in C-PCM water, in PySCF, 6 runs (21 atoms): 251 to 365 s each on 16 vCPUs (AMD EPYC, Intel Xeon).", "def2-TZVPD single points in PySCF, in four functionals in SMD water, and in ωB97M-V also in C-PCM and a vacuum, 13 runs (3 to 21 atoms): 18 to 525 s each on 4 vCPUs (AMD EPYC, Intel Xeon).", "search by a learned potential (OrbMol-v2) plus a model of solvation, 4 runs (3 to 9 atoms): 10 to 238 s each on 4 vCPUs (AMD EPYC).", "relaxation of the lowest candidates by B3LYP-D4 in C-PCM water, in PySCF, 5 runs (3 to 13 atoms): 17 to 130 s each on 4 vCPUs (AMD EPYC).", "vibrations by B3LYP-D4 in C-PCM water, in PySCF, 5 runs (3 to 13 atoms): 7 to 184 s each on 4 vCPUs (AMD EPYC, Intel Xeon)."]}